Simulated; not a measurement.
{"title": "First ligand exchange, on α-cristobalite SiO₂(101) with 4.9 single silanols per nm²: Co(iPr-amd)₂ binds at O–H and loses iPr-amd as HiPr-amd", "sort": "first ligand exchange", "process": "Steps of this sort occur in a precursor's half-cycle of atomic layer deposition. These molecules and this surface are one of many combinations that were calculated for comparison, and need not be a working process.", "equation": "O–H* + Co(iPr-amd)₂ → O–Co(iPr-amd)* + HiPr-amd", "notation": "A star marks what is bound to the surface. iPr-amd is N,N'-diisopropylacetamidinato.", "surface": "α-cristobalite SiO₂(101) with 4.9 single silanols per nm²", "molecules": ["Co(iPr-amd)₂, bis(N,N'-diisopropylacetamidinato)cobalt", "HiPr-amd, N,N'-diisopropylacetamidine"], "series": [{"series": "on several surfaces: Co(iPr-amd)₂ binds at X–H and loses iPr-amd as HiPr-amd", "what_changes": "the surface", "here": "α-cristobalite SiO₂(101) with 4.9 single silanols per nm²"}, {"series": "on α-cristobalite SiO₂(101) with 4.9 single silanols per nm²: M(iPr-amd)₂ binds at O–H and loses iPr-amd as HiPr-amd", "what_changes": "the central atom M", "here": "Co"}, {"series": "on α-cristobalite SiO₂(101) with 4.9 single silanols per nm²: CoL₂ binds at O–H and loses L as HL", "what_changes": "the ligand L", "here": "iPr-amd"}], "method": {"slab": "The slab was cut from the bulk crystal, with two sheets of tetrahedra. Its lowest layers are held at the bulk's places, and their cut bonds are capped with H. Its top was annealed with the learned potential PET-MAD-S 1.6, and r²SCAN+rVV10 then chose among several forms. The cell has r²SCAN+rVV10's own lattice constants. For this record DFT relaxed all but the 40 held atoms of the slab's 112 (Si₃₂H₁₆O₆₄), in a periodic cell of 12.86 by 12.86 Å at 99° (1.63 nm²) that is 27.5 Å high.", "dft": "Plane-wave PAW DFT in our DFT code, with a cutoff of 540 eV (around which the plane waves fade out), the Γ point alone, Gaussian smearing of 0.01 eV and a dipole correction. Each gas is one molecule in a box, at the same cutoff. Structures were converged on r²SCAN+rVV10's own forces, to 0.03 eV/Å unless a doubt says otherwise, by our optimiser, in which a learned potential only chooses the next point. Each energy is then a single point with a search for lower electronic states, magnetic ones included. The values in HSE06-D3(BJ), rev-vdW-DF2, RPBE and ωB97M-V are such single points on r²SCAN+rVV10's structures, and not those methods' own minima or saddles. RPBE has no dispersion term, so can put a state that dispersion binds, as it does a large adsorbed molecule, far too high.", "search": "Paths were searched with the potential PET-MAD (PET-MAD-S 1.6, learned from r²SCAN without spin), with D3(BJ) added. From 16 choices of reacting atoms it relaxed 210 poses with the bonds half made, tried to climb from 32 of them to saddles, and drove the bonds from 20 other starts, and found 41 paths, repeats included. The choices were of these sorts: at an OH bonded to one Si, with that group's own hydrogen; at an OH bonded to one Si, with the proton of a neighbour, an OH bonded to one Si; at an OH bonded to one Si, with that group's own hydrogen, from a start that also touches an OH bonded to one Si. A second learned potential made 164 further searches for saddles and relaxed 200 poses of the adsorbed gas. The path that is given began as the second potential's proposal. 4 of the lowest paths were then tried in DFT. The record gives one that runs downhill from the gas if there is one, and otherwise the lowest, preferring those without side reactions. Each saddle has a negative curvature in DFT, and was followed down on both sides. A lower path, or another reaction altogether, may exist. Any barrier between the gas and the path's start wasn't searched for in DFT.", "zero_point_terms": "They are harmonic, from the vibrations of 13 atoms at and around the reacting bonds, with all the others held. Each is for r²SCAN+rVV10's own states, and needn't suit a method whose value is between others. None is given for a value whose free molecule isn't wholly among those atoms.", "warnings": "The optimiser's points go through the program's interface for dynamics, which can warn of a trajectory's energy whenever the search jumps to an unrelated structure. A real change of electronic state at a given structure shows against its single point, and is then listed as a doubt."}, "known_errors": ["This sort of step missed our check against measurements. Against 4 measured apparent activation energies, of silanes with silica's OH and of water with Al–CH₃, with zero-point terms added, r²SCAN+rVV10 was off by 0.27 eV on average (31% of their mean size), and too low in 2. On the same structures the error was 0.26 eV (30%) in HSE06-D3(BJ), 0.28 eV (33%) in rev-vdW-DF2, 0.48 eV (56%) in RPBE. Of 5 differences over 0.3 eV between those cases, r²SCAN+rVV10 had the right sign in 3, and was off by 0.45 eV (55%) on average. One reference was measured in supercritical CO₂, and one is our slope through two measured rates. No barrier of a metal precursor, or on a nitride, was checked. As a rough test of energies, one molecule's ligand exchanges in r²SCAN+rVV10 released this share of a whole cycle's measured heat, which includes the film's condensation: 72% for Al₂O₃.", "In 97 random steps of this kind, searched with one potential, a second search with twice the tries found a path more than 0.1 eV lower, or one with no barrier, in 16, where barriers averaged 0.9 eV. Three slower ones hadn't ended, and neither search can find a mechanism that wasn't among its routes.", "On our structures, mostly of non-metals, VASP's single points repeated 133 of r²SCAN+rVV10's barriers to 0.008 eV on average (1% of their mean size), and 159 reaction energies to 0.012 eV (1%). A finer k-mesh moved such values by under 0.01 eV on average (under 1%), and by 0.17 eV at most.", "Energies are electronic ones, extrapolated to no smearing, with no zero-point, thermal or entropy terms and no spin–orbit coupling. They hold for this slab and coverage, and the slab's size wasn't varied for this case."], "doubts": ["Some of these results are doubtful; see the notes after them."], "reacting_bonds": {"site_and_mechanism": "at an OH bonded to one Si, with that group's own hydrogen", "bonds_to_form": ["H102–N144", "Co113–O98"], "bonds_to_break": ["O98–H102"], "bonds_free_to_break_or_stay": ["Co113–N144", "Co113–N147"]}, "outcome": "One saddle was found on the path. The path's largest rise is from the path's end to the products apart.", "values": [{"quantity": "barrier"}, {"quantity": "saddle's energy from the gas", "definition": "The energy of the saddle less that of the reactants apart. It's negative where the saddle lies below the gas's level.", "eV": {"r²SCAN+rVV10": -1.04, "HSE06-D3(BJ)": -1.1, "rev-vdW-DF2": -0.78, "RPBE": 1.1, "ωB97M-V": -1.12}, "agreement": "The slab's 4 methods with dispersion agree on the sign, and span 0.34 eV, or 33% of r²SCAN+rVV10's value. RPBE, without dispersion, has the opposite sign to r²SCAN+rVV10."}, {"quantity": "reverse barrier"}, {"quantity": "largest rise", "definition": "Each method's own largest rise from one state to a later one, between the reactants and the products, among the states that it calculated. In r²SCAN+rVV10 it's from the path's end to the products apart.", "eV": {"r²SCAN+rVV10": 1.44, "HSE06-D3(BJ)": 1.39, "rev-vdW-DF2": 1.31, "RPBE": 1.1, "ωB97M-V": 1.45}, "agreement": "The slab's 4 methods with dispersion span 0.14 eV, or 10% of r²SCAN+rVV10's value."}, {"quantity": "adsorption energy", "definition": "The energy of the adsorbed complex less that of the reactants apart. It's negative where the gas binds, before it reacts. Only places near the reacting sites were searched.", "eV": {"r²SCAN+rVV10": -1.28, "rev-vdW-DF2": -1.58, "RPBE": 0.61}}, {"quantity": "reaction energy", "definition": "The energy of the products apart less that of the reactants apart. It's negative where the step releases energy. The surface after was relaxed from this path's end, and may not be in its lowest form.", "eV": {"r²SCAN+rVV10": -0.52, "HSE06-D3(BJ)": -0.58, "rev-vdW-DF2": -0.3, "RPBE": 0.38, "ωB97M-V": -0.62}, "agreement": "The slab's 4 methods with dispersion agree on the sign, and span 0.32 eV, or 62% of r²SCAN+rVV10's value. RPBE, without dispersion, has the opposite sign to r²SCAN+rVV10."}, {"quantity": "reaction energy before anything leaves", "definition": "The energy of the path's end less that of the reactants apart.", "eV": {"r²SCAN+rVV10": -1.96, "HSE06-D3(BJ)": -1.97, "rev-vdW-DF2": -1.6, "RPBE": 0.61, "ωB97M-V": -2.07}, "agreement": "The slab's 4 methods with dispersion agree on the sign, and span 0.47 eV, or 24% of r²SCAN+rVV10's value. RPBE, without dispersion, has the opposite sign to r²SCAN+rVV10."}, {"quantity": "desorption energy of what leaves", "definition": "The energy of the products apart less that of the path's end. It includes the surface's relaxation afterwards, and no barrier to it was searched for.", "eV": {"r²SCAN+rVV10": 1.44, "HSE06-D3(BJ)": 1.39, "rev-vdW-DF2": 1.31, "RPBE": -0.23, "ωB97M-V": 1.45}, "agreement": "The slab's 4 methods with dispersion agree on the sign, and span 0.14 eV, or 10% of r²SCAN+rVV10's value. RPBE, without dispersion, has the opposite sign to r²SCAN+rVV10."}], "notes": ["A separate search over sites and conformers found no product of this equation alone that lies more than 0.05 eV below this path's.", "No rate is given, since the barrier or the vibrations that were calculated don't support one."], "states": {"about": "All of these are r²SCAN+rVV10's, unless a key names another method. An atom's number is its place in the cell, and a bonded neighbour is any atom within about 1.3 times the sum of the covalent radii, which at a saddle can be a mere contact. Energies count from the surface before the step, with any arriving gas far away. An imaginary wavenumber is from DFT's curvature along a direction that the optimiser's model gave, so its size is a lower limit. Stiff vibrations are the harmonic ones above 1300 cm⁻¹, of the atoms around the reacting bonds alone. Atoms' moments are Hirshfeld's. A slab's gap and edges are those of the whole thin slab at its k-points, surface states and underside included, so they aren't the material's own. Where a molecule has no bound empty level, its LUMO is a state of its box. The dipole is the whole cell's, and is positive where its positive end is on top.", "in_order": [{"state": "the surface before the step", "is": "a minimum", "lengths_Å": {"O98–H102": 0.97}, "stiff_vibrations_per_cm": [3731], "bonded_neighbours_Å": {"O98": "H102 0.97, Si74 1.63", "H102": "O98 0.97"}, "bader_charges_e": {"O98": -1.46, "H102": 0.62}, "gap_eV": {"r²SCAN+rVV10": 6.72, "HSE06-D3(BJ)": 7.77}, "band_edges_from_the_vacuum_eV": {"r²SCAN+rVV10": {"highest_filled": -8.31, "lowest_empty": -1.59}, "HSE06-D3(BJ)": {"highest_filled": -9.17, "lowest_empty": -1.4}}, "dipole_e_Å": -0.08}, {"state": "the arriving gas", "is": "a molecule of CoC₁₆H₃₄N₄", "lengths_Å": {"Co113–N144": 2.0, "Co113–N147": 2.0}, "stiff_vibrations_per_cm": [1322, 1333, 1489, 1495, 2939, 2958], "bonded_neighbours_Å": {"Co113": "N147 2.00, N120 2.00, N117 2.00, N144 2.00", "N144": "C145 1.33, C142 1.45, Co113 2.00", "N147": "C145 1.33, C148 1.44, Co113 2.00"}, "bader_charges_e": {"Co113": 1.18, "N144": -1.3, "N147": -1.31}, "moments_muB": {"molecule": 3.0, "Co113": 2.57}, "homo_lumo_gap_eV": {"r²SCAN+rVV10": 2.3, "HSE06-D3(BJ)": 4.31}}, {"state": "the adsorbed complex", "is": "a minimum off the path, the lowest that was found with the gas whole, which may lie at another site", "energy_eV": -1.28, "lengths_Å": {"Co113–N144": 1.95, "Co113–N147": 1.93, "N117–H104": 1.61, "N147–H110": 1.86}, "stiff_vibrations_per_cm": [1309, 1325, 1365, 1445, 1510, 3001, 3052, 3687], "bonded_neighbours_Å": {"H104": "O100 1.02", "H110": "O106 0.99", "Co113": "N117 1.93, N147 1.93, N144 1.95, N120 1.97, C145 2.37", "N117": "C118 1.38, C115 1.48, Co113 1.93", "N144": "C145 1.32, C142 1.46, Co113 1.95", "N147": "C145 1.35, C148 1.47, Co113 1.93"}, "bader_charges_e": {"H104": 0.62, "H110": 0.64, "N117": -1.2, "N144": -1.28, "N147": -1.24, "sum over the atoms from the gas": 0.15}, "moments_muB": {"cell": 1.0, "Co113": 1.0}, "gap_eV": {"r²SCAN+rVV10": 2.03, "HSE06-D3(BJ)": 4.48}, "dipole_e_Å": 0.75}, {"state": "the path's start", "is": "a minimum", "energy_eV": -1.05, "lengths_Å": {"H102–N144": 1.76, "Co113–O98": 2.93, "O98–H102": 0.99, "Co113–N144": 2.19, "Co113–N147": 1.96}, "stiff_vibrations_per_cm": [1305, 1328, 1359, 1437, 1469, 2979, 3022, 3093], "bonded_neighbours_Å": {"O98": "H102 0.99, Si74 1.61", "H102": "O98 0.99", "Co113": "N147 1.96, N120 2.00, N117 2.07, N144 2.19", "N144": "C145 1.33, C142 1.47, Co113 2.19", "N147": "C145 1.34, C148 1.47, Co113 1.96"}, "bader_charges_e": {"O98": -1.5, "H102": 0.62, "Co113": 1.2, "N144": -1.28, "N147": -1.28, "sum over the atoms from the gas": 0.14}, "moments_muB": {"cell": 3.0, "Co113": 2.6}, "gap_eV": {"r²SCAN+rVV10": 1.77, "HSE06-D3(BJ)": 3.86}, "dipole_e_Å": 0.72}, {"state": "the saddle", "is": "a saddle", "energy_eV": -1.04, "lengths_Å": {"H102–N144": 1.7, "Co113–O98": 2.71, "O98–H102": 1.0, "Co113–N144": 2.29, "Co113–N147": 1.95}, "angles_deg": {"O98–H102–N144": 168, "Co113–N144–H102": 70, "H102–O98–Co113": 58, "N144–Co113–O98": 64, "N147–Co113–O98": 92}, "imaginary_wavenumber_per_cm": 66, "stiff_vibrations_per_cm": [1322, 1355, 1447, 1468, 2908, 2975, 3024], "bonded_neighbours_Å": {"O98": "H102 1.00, Si74 1.62", "H102": "O98 1.00", "Co113": "N147 1.95, N120 2.00, N117 2.08, N144 2.29", "N144": "C145 1.33, C142 1.47, Co113 2.29", "N147": "C145 1.35, C148 1.47, Co113 1.95"}, "bader_charges_e": {"O98": -1.51, "H102": 0.62, "Co113": 1.22, "N144": -1.28, "N147": -1.27}, "moments_muB": {"cell": 3.0, "Co113": 2.61}, "gap_eV": {"r²SCAN+rVV10": 1.95, "HSE06-D3(BJ)": 3.94}, "dipole_e_Å": 0.71}, {"state": "the path's end", "is": "a minimum", "energy_eV": -1.96, "lengths_Å": {"H102–N144": 1.02, "Co113–O98": 1.91, "O98–H102": 1.98, "Co113–N144": 3.01, "Co113–N147": 2.01}, "stiff_vibrations_per_cm": [1341, 1381, 1441, 1498, 1616, 3024, 3049, 3365], "bonded_neighbours_Å": {"O98": "Si74 1.58, Co113 1.91", "H102": "N144 1.02", "Co113": "O98 1.91, N147 2.01, N120 2.03, N117 2.08", "N144": "H102 1.02, C145 1.34, C142 1.47", "N147": "C145 1.31, C148 1.48, Co113 2.01"}, "bader_charges_e": {"O98": -1.55, "H102": 0.45, "Co113": 1.27, "N144": -1.26, "N147": -1.28}, "moments_muB": {"cell": 3.0, "Co113": 2.61}, "gap_eV": {"r²SCAN+rVV10": 2.1, "HSE06-D3(BJ)": 4.24}, "dipole_e_Å": 0.88}, {"state": "the surface after the step", "is": "a minimum", "lengths_Å": {"Co113–O98": 1.86}, "bonded_neighbours_Å": {"O98": "Si74 1.57, Co113 1.86", "Co113": "O98 1.86, O105 2.19, N120 2.00, N117 2.03"}, "bader_charges_e": {"O98": -1.54, "Co113": 1.28}, "moments_muB": {"cell": 3.0, "Co113": 2.62}, "gap_eV": {"r²SCAN+rVV10": 2.1, "HSE06-D3(BJ)": 4.2}, "band_edges_from_the_vacuum_eV": {"r²SCAN+rVV10": {"highest_filled": -4.65, "lowest_empty": -2.55}, "HSE06-D3(BJ)": {"highest_filled": -5.52, "lowest_empty": -1.32}}, "dipole_e_Å": 0.54, "other_bonds_since_the_reactants": "O105–Co113 formed"}, {"state": "the leaving gas", "is": "a molecule of C₈H₁₈N₂", "lengths_Å": {"H102–N144": 1.01}, "stiff_vibrations_per_cm": [1349, 1367, 1512, 1671, 2942, 3055, 3608], "bonded_neighbours_Å": {"H102": "N144 1.01", "N144": "H102 1.01, C145 1.37, C142 1.46", "N147": "C145 1.28, C148 1.45"}, "bader_charges_e": {"H102": 0.38, "N144": -1.21, "N147": -1.26}, "homo_lumo_gap_eV": {"r²SCAN+rVV10": 4.92, "HSE06-D3(BJ)": 5.2}}]}, "structures": {"about": "Positions in Å of the reacting groups and the atoms that hold them, with the vacuum along +z. The slab is periodic in its plane, so two bonded atoms may be printed a cell apart. The minima and saddles are r²SCAN+rVV10's.", "the path's start": "Si74 1.21 10.62 12.37; O98 1.39 11.27 13.83; H102 1.39 10.66 14.62; Co113 1.89 11.90 16.64; C114 4.29 14.72 15.45; C115 3.29 14.95 16.57; C116 4.01 14.92 17.92; N117 2.23 13.94 16.53; C118 1.08 14.15 17.20; C119 0.61 15.52 17.59; N120 0.41 13.02 17.41; C121 -0.93 12.99 17.96; C122 -1.19 11.62 18.55; C123 -1.97 13.33 16.90; H124 4.78 13.75 15.56; H125 5.06 15.49 15.46; H126 3.81 14.74 14.47; H127 2.85 15.94 16.43; H128 4.78 15.69 17.97; H129 3.32 15.06 18.76; H130 4.50 13.95 18.06; H131 1.35 16.00 18.24; H132 0.51 16.13 16.70; H133 -0.34 15.49 18.11; H134 -1.01 13.72 18.78; H135 -2.17 11.59 19.04; H136 -1.19 10.87 17.76; H137 -0.42 11.35 19.28; H138 -1.89 12.63 16.06; H139 -2.98 13.27 17.30; H140 -1.82 14.34 16.50; C141 -0.68 9.09 15.33; C142 0.57 8.69 16.11; C143 0.19 8.21 17.51; N144 1.52 9.80 16.15; C145 2.79 9.60 16.51; C146 3.39 8.25 16.73; N147 3.47 10.75 16.62; C148 4.78 10.92 17.26; C149 4.65 10.90 18.78; C150 5.92 10.01 16.78; H151 -1.44 8.32 15.41; H152 -1.10 10.02 15.72; H153 -0.47 9.23 14.27; H154 1.02 7.85 15.57; H155 1.07 7.93 18.10; H156 -0.33 9.00 18.06; H157 -0.47 7.34 17.45; H158 4.16 8.08 15.98; H159 3.86 8.19 17.72; H160 2.66 7.45 16.64; H161 5.07 11.94 16.97; H162 5.60 11.16 19.25; H163 4.36 9.91 19.14; H164 3.89 11.61 19.11; H165 5.87 9.01 17.21; H166 5.93 9.95 15.70; H167 6.87 10.45 17.09", "the saddle": "Si74 1.20 10.61 12.39; O98 1.35 11.21 13.88; H102 1.35 10.53 14.63; Co113 1.92 11.89 16.45; C114 4.34 14.76 15.43; C115 3.34 14.94 16.57; C116 4.06 14.85 17.91; N117 2.28 13.93 16.47; C118 1.14 14.09 17.16; C119 0.67 15.43 17.65; N120 0.47 12.96 17.30; C121 -0.87 12.88 17.86; C122 -1.10 11.47 18.39; C123 -1.92 13.24 16.81; H124 4.83 13.78 15.50; H125 5.11 15.53 15.47; H126 3.85 14.82 14.46; H127 2.90 15.94 16.47; H128 4.82 15.63 18.00; H129 3.37 14.94 18.75; H130 4.56 13.88 18.00; H131 1.40 15.87 18.33; H132 0.58 16.10 16.79; H133 -0.29 15.38 18.15; H134 -0.96 13.57 18.71; H135 -2.08 11.39 18.86; H136 -1.05 10.76 17.57; H137 -0.33 11.20 19.12; H138 -1.82 12.58 15.94; H139 -2.93 13.14 17.21; H140 -1.79 14.27 16.47; C141 -0.64 8.86 15.23; C142 0.60 8.51 16.04; C143 0.21 8.04 17.44; N144 1.51 9.66 16.08; C145 2.78 9.51 16.45; C146 3.42 8.19 16.74; N147 3.45 10.68 16.50; C148 4.72 10.90 17.20; C149 4.52 10.91 18.72; C150 5.91 10.01 16.80; H151 -1.37 8.05 15.29; H152 -1.12 9.77 15.62; H153 -0.42 9.02 14.18; H154 1.09 7.68 15.52; H155 1.08 7.82 18.06; H156 -0.38 8.80 17.95; H157 -0.40 7.13 17.37; H158 4.22 8.02 16.02; H159 3.85 8.17 17.74; H160 2.71 7.36 16.66; H161 5.00 11.91 16.91; H162 5.43 11.21 19.23; H163 4.24 9.92 19.09; H164 3.72 11.61 18.99; H165 5.87 9.02 17.25; H166 5.98 9.93 15.72; H167 6.83 10.49 17.15", "the path's end": "Si74 1.19 10.66 12.53; O98 1.31 11.24 13.99; H102 0.99 9.75 15.25; Co113 2.01 11.89 15.65; C114 4.50 14.81 15.25; C115 3.53 14.83 16.42; C116 4.30 14.58 17.72; N117 2.47 13.84 16.20; C118 1.37 13.86 17.00; C119 0.95 15.10 17.74; N120 0.70 12.74 16.96; C121 -0.60 12.53 17.57; C122 -0.71 11.07 17.97; C123 -1.71 12.92 16.59; H124 5.02 13.85 15.22; H125 5.25 15.60 15.36; H126 3.99 14.95 14.30; H127 3.08 15.83 16.47; H128 5.02 15.38 17.90; H129 3.64 14.51 18.59; H130 4.85 13.64 17.65; H131 1.73 15.45 18.42; H132 0.78 15.89 17.01; H133 0.03 14.95 18.31; H134 -0.70 13.14 18.47; H135 -1.68 10.86 18.44; H136 -0.62 10.44 17.09; H137 0.08 10.80 18.67; H138 -1.60 12.36 15.66; H139 -2.70 12.71 17.01; H140 -1.67 13.98 16.36; C141 -0.85 8.19 15.16; C142 0.42 7.82 15.91; C143 0.08 7.46 17.36; N144 1.33 8.97 15.81; C145 2.55 9.13 16.33; C146 3.26 7.91 16.84; N147 3.08 10.33 16.31; C148 4.29 10.72 17.07; C149 3.92 10.91 18.54; C150 5.56 9.90 16.89; H151 -1.53 7.34 15.15; H152 -1.36 9.02 15.65; H153 -0.64 8.47 14.13; H154 0.88 6.95 15.42; H155 0.96 7.26 17.97; H156 -0.48 8.27 17.83; H157 -0.55 6.57 17.36; H158 4.16 7.77 16.25; H159 3.54 8.00 17.89; H160 2.65 7.02 16.71; H161 4.52 11.71 16.67; H162 4.76 11.34 19.09; H163 3.66 9.96 19.01; H164 3.06 11.58 18.64; H165 5.57 8.98 17.48; H166 5.74 9.66 15.85; H167 6.40 10.51 17.23"}, "notes_on_the_results": {"doubts": ["The adsorbed complex is a flat doublet, while the free molecule and the whole path are quartets, so a barrier that counts from that complex includes a change of spin.", "The total spin changes between the reactants apart and the adsorbed complex. The crossing between the spin states wasn't calculated, and may lie higher or slow the step.", "The program warned of the electronic state or energy of the adsorbed complex (changed spin)."]}, "run_times": ["search for the step's paths with the learned potential PET-MAD and D3(BJ) (167 atoms): 12,197 s on 16 vCPUs (AMD EPYC).", "first guesses at the step's saddles with the learned potential PET-MAD and D3(BJ) (167 atoms): 928 s on 16 vCPUs (AMD EPYC).", "searches for saddles and their ends with a learned potential, and not DFT, 3 runs (167 atoms): 31 to 158 s each on one shared H100.", "turning groups about their bonds, with no energies: 8 s on 4 vCPUs (AMD EPYC).", "relaxations with a learned potential, and not DFT, 2 runs (139 to 167 atoms): 35 to 43 s each on one shared H100.", "checks of the proposed structures with the learned potential PET-MAD and D3(BJ), 2 runs (167 atoms): 275 to 1,137 s each on 8 vCPUs (AMD EPYC).", "r²SCAN+rVV10 relaxation in our DFT code, with the learned potential PET-MAD choosing the steps, 10 runs (112 to 167 atoms): 40 to 1,520 s each on 16 vCPUs (AMD EPYC, Intel Xeon).", "r²SCAN+rVV10 single point in our DFT code, with a search for lower electronic states, 13 runs (112 to 167 atoms): 43 to 934 s each on 16 vCPUs (AMD EPYC, AMD EPYC 9755, Intel Xeon, Intel Xeon 6975P-C).", "r²SCAN+rVV10 relaxation of a molecule in our DFT code, with the learned potential PET-MAD choosing the steps, 2 runs (55 atoms): 371 to 1,177 s each on 16 vCPUs (AMD EPYC).", "r²SCAN+rVV10 single point of a molecule in our DFT code, with a search for lower electronic states (55 atoms): 146 s on 16 vCPUs (Intel Xeon).", "r²SCAN+rVV10 search for saddles and their ends in our DFT code, with the learned potential PET-MAD choosing the steps (167 atoms): 12,468 s on 16 vCPUs (AMD EPYC).", "search for the lowest product with the learned potential PET-MAD and D3(BJ) (167 atoms): 1,421 s on 16 vCPUs (AMD EPYC).", "r²SCAN+rVV10 relaxation of a molecule in our DFT code, with the learned potential PET-MAD choosing the steps, 2 runs (28 atoms): 59 to 70 s each on 8 vCPUs (AMD EPYC).", "r²SCAN+rVV10 single point of a molecule in our DFT code, with a search for lower electronic states, 2 runs (28 atoms): 93 to 98 s each on 8 vCPUs (AMD EPYC 9755).", "rev-vdW-DF2 single point of a molecule in our DFT code, with a search for lower electronic states (55 atoms): 114 s on 16 vCPUs (Intel Xeon).", "RPBE single point of a molecule in our DFT code, with a search for lower electronic states (55 atoms): 77 s on 16 vCPUs (Intel Xeon).", "HSE06-D3(BJ) single point of a molecule in our DFT code, with a search for lower electronic states, 2 runs (28 to 55 atoms): 13 to 21 s each on one H100.", "ωB97M-V single point of a molecule in our DFT code, with a search for lower electronic states, 2 runs (28 to 55 atoms): 16 to 46 s each on one H100.", "rev-vdW-DF2 single point of a molecule in our DFT code, with a search for lower electronic states (28 atoms): 85 s on 8 vCPUs (AMD EPYC 9755).", "RPBE single point of a molecule in our DFT code, with a search for lower electronic states (28 atoms): 23 s on 8 vCPUs (AMD EPYC 9755).", "rev-vdW-DF2 single point in our DFT code, with a search for lower electronic states (112 atoms): 34 s on 16 vCPUs (AMD EPYC).", "RPBE single point in our DFT code, with a search for lower electronic states (112 atoms): 29 s on 16 vCPUs (AMD EPYC).", "HSE06-D3(BJ) single point in our DFT code, with a search for lower electronic states (112 atoms): 18 s on one H200.", "ωB97M-V single point in our DFT code, with a search for lower electronic states (112 atoms): 29 s on one H200.", "rev-vdW-DF2 single points on 5 structures in our DFT code, with a search for lower electronic states (167 atoms): 692 s on 16 vCPUs (AMD EPYC).", "RPBE single points on 5 structures in our DFT code, with a search for lower electronic states (167 atoms): 598 s on 16 vCPUs (AMD EPYC).", "HSE06-D3(BJ) single points on 5 structures in our DFT code, with a search for lower electronic states (167 atoms): 149 s on one H100.", "ωB97M-V single points on 5 structures in our DFT code, with a search for lower electronic states (167 atoms): 396 s on one H100.", "r²SCAN+rVV10 force constants by finite differences in our DFT code, 7 runs (55 to 167 atoms): 118 to 4,623 s each on 16 vCPUs (AMD EPYC, Intel Xeon, Intel Xeon 6975P-C).", "r²SCAN+rVV10 force constants by finite differences in our DFT code (28 atoms): 610 s on 8 vCPUs (AMD EPYC 9755)."]}